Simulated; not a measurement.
{"material": "amorphous Sn₅₀Ge₃₀Zn₂₀ oxide", "nominal_atomic_percent": {"Ge": 10.71, "O": 64.29, "Sn": 17.86, "Zn": 7.14}, "how_its_cells_were_made": "The learned potential PET-MAD-S 1.6 cooled 6 melts of about 101 atoms (starting temperature 3400 to 4000 K) at 75 to 89 K/ps, with its pressure corrected to DFT's, to 45% of their starting temperature, and then to 300 K in a few ps. VASP, in r²SCAN+rVV10 without spin, then relaxed each glass's atoms and volume at 0 K. Springs kept the hot anions from pairing. So fast a quench leaves more disorder than a real glass has, and the composition may really crystallise or unmix.", "cell": "Number 2 of 6. One cell's values scatter about the glass's.", "atoms_in_the_cell": {"Ge": 11, "O": 65, "Sn": 18, "Zn": 7}, "structure": {"method": "A learned potential's quench, last relaxed in r²SCAN+rVV10 by our DFT code.", "cubic_cell_side_angstrom": 10.811, "positions_angstrom": {"Ge": [[1.11, 7.16, 3.29], [10.78, 1.09, 0.25], [0.87, 3.79, 8.2], [2.67, 8.83, 8.38], [5.81, 4.79, 5.63], [4.91, 7.03, 0.39], [8.92, 7.25, 4.11], [1.3, 4.34, 1.38], [5.75, 9.66, 9.64], [7.98, 6.44, 0.68], [8.45, 8.0, 8.96]], "O": [[5.24, 6.32, 6.25], [1.75, 5.72, 2.44], [4.53, 3.54, 5.94], [0.74, 0.14, 1.52], [3.43, 0.93, 1.19], [0.05, 5.02, 7.15], [9.28, 2.99, 6.23], [7.83, 2.37, 9.92], [7.3, 7.21, 7.87], [7.05, 1.61, 2.12], [9.7, 0.08, 10.09], [9.8, 8.53, 7.92], [9.16, 0.71, 4.08], [0.38, 8.38, 2.3], [6.17, 2.08, 7.66], [2.74, 8.01, 3.59], [2.16, 3.03, 7.22], [3.89, 1.05, 6.59], [6.44, 6.36, 10.56], [4.06, 7.68, 8.34], [7.19, 7.13, 4.58], [5.51, 3.84, 1.53], [1.1, 7.08, 5.16], [9.52, 2.09, 0.94], [10.16, 6.1, 3.5], [0.87, 0.5, 4.07], [1.54, 10.05, 9.13], [2.59, 5.84, 6.8], [3.92, 2.05, 9.6], [3.99, 10.06, 9.15], [6.04, 9.61, 7.78], [7.56, 9.21, 9.85], [8.53, 0.84, 7.48], [7.22, 9.78, 5.46], [6.37, 1.35, 4.86], [8.01, 7.3, 2.18], [8.3, 4.64, 8.93], [2.37, 8.98, 6.61], [0.49, 0.55, 6.73], [1.46, 7.4, 8.58], [0.63, 3.42, 4.87], [6.07, 0.39, 10.43], [3.37, 0.3, 4.01], [5.91, 4.49, 3.9], [7.15, 4.44, 6.66], [3.45, 5.46, 4.43], [5.15, 8.73, 0.24], [9.09, 6.95, 10.23], [8.66, 3.76, 3.8], [9.41, 8.9, 4.29], [8.55, 10.27, 1.87], [0.88, 2.83, 2.17], [10.77, 4.82, 0.41], [4.96, 6.63, 2.12], [8.14, 4.72, 1.09], [3.44, 2.86, 3.49], [3.43, 6.39, 10.68], [9.33, 6.53, 5.85], [1.83, 4.57, 9.39], [4.72, 8.6, 5.25], [3.02, 4.03, 1.09], [4.74, 4.61, 8.57], [10.28, 2.91, 8.82], [1.3, 1.81, 10.25], [5.89, 9.68, 2.86]], "Sn": [[3.14, 5.92, 8.76], [0.22, 7.05, 7.01], [9.83, 4.65, 5.14], [7.91, 0.7, 0.29], [4.45, 1.8, 4.81], [3.25, 7.25, 5.49], [10.44, 1.62, 5.32], [8.12, 2.87, 7.89], [10.32, 10.06, 2.94], [2.14, 1.39, 2.67], [6.36, 8.07, 6.26], [9.28, 3.75, 10.48], [7.21, 3.57, 2.56], [2.79, 0.49, 10.14], [4.06, 4.83, 2.66], [6.74, 0.38, 6.78], [7.33, 0.05, 3.51], [4.2, 2.77, 7.83]], "Zn": [[6.28, 7.81, 2.97], [2.31, 4.27, 5.54], [4.45, 2.65, 0.51], [10.3, 10.6, 8.21], [2.23, 10.81, 6.0], [6.56, 5.44, 8.51], [4.09, 9.39, 3.49]]}}, "density": {"method": "The volume that VASP's r²SCAN+rVV10 gave after the learned potential's quench.", "known_error": "It was 4% from the measured density (root mean square) in 45 oxide glasses and dense films.", "g_per_cm3": 5.83}, "thermal_conductivity": {"method": "Calculated by the harmonic theory of Allen and Feldman, in r²SCAN+rVV10 without spin, by our plane-wave PAW DFT code. That relaxed the cell's atoms again at its volume, to 0.003 eV/Å, and found its force constants by perturbation theory, at 500 eV and Γ. They were interpolated to 4×4×4 wavevectors, with the long-ranged forces of the Born charges. A mode's diffusivity sums its couplings to the others by the heat flux, and we gave that sum's delta function a Gaussian's standard deviation of 1.1 meV, which is four spacings of the lower half of the modes. The modes have Bose–Einstein statistics, and the structure is frozen at every temperature. Anharmonicity, the long free paths of sound waves, any electrons' heat and a film's interfaces are left out.", "known_error": "It usually reads low, and it failed its check on films. For about 55 bulk oxide glasses at room temperature, it gave a median 0.8 of the measured value, and 0.65 to 1.1 for eight in ten. About a quarter of those were measured as diffusivities, which we multiplied by our own heat capacities. For 19 oxide and nitride films the median was 0.8 too, but that range was 0.5 to 1.6, and it predicted the changes between one laboratory's films no better than assuming none. In–Zn and In–Ga–Zn oxides read 0.45 to 0.75, and no oxide of Hf or Zr could be checked. Other temperatures are nearly unchecked, and the cold values can be much lower still, as Si₃N₄'s was at 100 K.", "at_300_k_w_per_m_k": 0.737, "along_x_y_and_z_at_300_k_w_per_m_k": [0.763, 0.716, 0.732], "by_temperature_w_per_m_k": {"100 K": 0.414, "150 K": 0.544, "200 K": 0.633, "250 K": 0.694, "300 K": 0.737, "400 K": 0.791, "500 K": 0.821, "600 K": 0.839}}, "dielectric_response": {"method": "Perturbation theory in r²SCAN+rVV10 by our DFT code, on a shifted 2×2×2 mesh, with the ions' part from the harmonic modes at Γ. One soft mode can dominate that part in a cell.", "known_error": "These weren't themselves checked against measurements. In 356 oxide cells both constants were a median 2% above those of a method in VASP, whose static constant erred by about 25% against measured oxides. That one was 1.6 to 1.8 times too high for five of nine films with much La or Zr, and only 0.4 to 0.6 of the four highest measured constants, those of Nb₂O₅, SrTa₂O₆, LaLuO₃ and a bismuth borate.", "electronic_dielectric_constant": 3.94, "static_dielectric_constant": 13.2, "mean_born_charges_e": {"Ge": 3.56, "O": -1.96, "Sn": 4.03, "Zn": 2.26}}, "run_times": ["r²SCAN+rVV10 relaxation, perturbation theory with a field and Allen–Feldman sums in our DFT code (101 atoms): 637 s on 16 vCPUs (AMD EPYC)."]}